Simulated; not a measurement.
{"formula": "Ni2ScSbO6", "space_group": "R3", "property": "orbital make-up of the electronic states", "method": {"name": "r²SCAN+U (U = 2.4 eV on Ni), with Löwdin's projections of the states", "program": "our DFT code", "known_error": "In our tests on eleven compounds of Cr to Ni, VASP's U, which acts on other orbitals than our DFT code's, gave the d states 1 to 9 points more of the valence edge, in one made the lowest empty state another band's, and moved the d states' centre up by up to 0.4 eV and the anion's p down by up to 0.6 in the five where those were compared, while another choice of orbitals often changes a share by 10 to 60% of itself."}, "notes": ["Our DFT code projects the states on free atoms' orbitals, made orthogonal by Löwdin's method, and our own script averages over energy, so counts and shares are approximate.", "A shell's centre is the mean energy of the middle 80% of its filled states, over all its element's atoms, and its marks are the means around their 10% and 90% points. Its count includes its share of the bonds, so a formally empty shell has one too.", "What a shell has below the lowest energy that is counted, as in the 2s bands of N, O and F, is left out, so its count can be short.", "Energies are from the valence-band top, and states are counted down to −12 eV, or −17 for Sb 5s. A shell may have gaps between its marks, so its centre is a mean and needn't be a level. Weight in a distant band can pull a mark far out, and the centre too.", "The U lowers the filled states of the shell that it acts on and raises the empty ones, so these figures depend on its size.", "The shares of the highest filled and the lowest empty state are means over any states that are degenerate with them. Those within 0.3 eV can differ, since a flatter band nearby can outweigh that state.", "The rest of the states lies in shells that aren't named, such as most elements' outer s, or in no orbital, as between the atoms. At the lowest empty state it is so large that the named shells are a poor description. Most metals' empty p shells aren't projected on, so their neighbours' counts and shares take in part of that weight.", "The d shell of Sc is wide enough to take in part of the neighbours' states, so its weight in the filled states can be too high.", "These states are calculated without spin–orbit coupling, which would split Sb 5p.", "The remaining notes are on the crystal's structure and ground state.", "In our tests on oxides of divalent Mn or Ni, the gap in r²SCAN with a U was mostly too narrow, by up to 1.8 eV.", "r²SCAN+U can choose the wrong magnetic order, or give one to a crystal that really has none."], "structure": {"cell": {"a": 5.174, "c": 14.067}, "sites": [["Ni", "3a", 0, 0, 0], ["Ni", "3a", 0, 0, 0.4951], ["Sc", "3a", 0, 0, 0.2033], ["Sb", "3a", 0, 0, 0.6967], ["O", "9b", 0.0298, 0.3472, 0.7642], ["O", "9b", 0.0375, 0.6667, 0.269]], "relaxed_in": "r²SCAN+U (U = 2.4 eV on Ni)", "starting_structure": "a calculated one from the Materials Project"}, "values": {"filled_shells": {"Ni 3d": {"electrons_per_atom": 8.2, "centre_eV": -2.48, "lower_mark_eV": -5.0, "upper_mark_eV": -0.7}, "Sc 3d": {"electrons_per_atom": 1.2, "centre_eV": -3.32, "lower_mark_eV": -5.7, "upper_mark_eV": -1.2}, "Sb 5s": {"electrons_per_atom": 0.7, "centre_eV": -8.26, "lower_mark_eV": -8.4, "upper_mark_eV": -5.8}, "Sb 5p": {"electrons_per_atom": 1.0, "centre_eV": -5.07, "lower_mark_eV": -5.9, "upper_mark_eV": -2.6}, "O 2p": {"electrons_per_atom": 5.1, "centre_eV": -2.87, "lower_mark_eV": -5.6, "upper_mark_eV": -0.7}}, "shares_within_0.3_eV_of_the_valence_band_top_percent": {"O 2p": 63, "Ni 3d": 33, "Sc 3d": 1, "the rest": 2}, "shares_within_0.3_eV_of_the_conduction_band_bottom_percent": {"O 2p": 20, "Sb 5s": 20, "Ni 3d": 15, "Sc 3d": 5, "Sb 5p": 2, "the rest": 39}, "shares_of_the_highest_filled_state_percent": {"O 2p": 67, "Ni 3d": 29, "Sc 3d": 1, "the rest": 2}, "shares_of_the_lowest_empty_state_percent": {"Sb 5s": 21, "O 2p": 19, "Sb 5p": 2, "Ni 3d": 1, "the rest": 58}}, "ground_state": {"method": "r²SCAN+U", "program": "our DFT code", "energy_above_hull_meV_per_atom": 0, "magnetic_order": "ferrimagnetic"}, "notes_on_the_results": {"notes": ["The remaining notes are on the crystal's structure and ground state.", "Its opposed Ni moments are equal, as in an antiferromagnet, and it counts as ferrimagnetic only because no symmetry relates their sites."]}, "run_times": {"this_property": ["Our DFT code, r²SCAN+U single point with density of states (10 atoms, 6×6×6 k-mesh, 13×13×13 k-mesh for the density of states, spin-polarised): 52 s on 16 vCPUs (AMD EPYC)."]}}